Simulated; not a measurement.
{"fragment": "CH3C(CH2)CH2", "formula": "C4H7", "face": "Ru(0001)", "about": "Part of a network of reactions for the thermal atomic layer deposition of Ru on itself. The slab was cut from the crystal at rev-vdW-DF2's lattice (a = 2.711, c = 4.276 Å), and is 6.4 Å thick, with its lowest 50% of atoms held. In rev-vdW-DF2's tests of this slab with Cl, CO and an adatom, a finer k-mesh than the energies' moved an energy of adsorption by up to 0.01 eV (0.5%), a wider cell (where the site was the same) by 0.01 eV (0.6%), and more held layers by 0.07 eV (3.3%), where the percentages are of those energies' mean size.", "method": "Plane-wave PAW DFT. rev-vdW-DF2 made the structures and vibrations, from starts that learned potentials proposed, and r²SCAN+rVV10, optB88-vdW and RPBE are single points on those structures. optB88-vdW is close kin to rev-vdW-DF2, so their agreement shows little, and RPBE has no dispersion, so it binds large fragments too weakly. A star marks what is adsorbed. Each fragment is alone in its cell on a clean face, where a film that grows is crowded and rough. Energies are electronic, with no zero-point energy unless they say so. The slab is Ru64, with its lowest 32 atoms held, in a cell of 1.02 nm² by 25 Å, with a dipole correction. Its k-mesh is 2×2 shifted for structures and 3×3 shifted for energies, which are extrapolated from a Gaussian smearing of 0.2 eV. Each energy had a search for lower electronic states. rev-vdW-DF2's also tested for a magnet, and the other methods have spin only where it found one. Free molecules and solids were relaxed in rev-vdW-DF2 too, in cells and meshes of their own, and each method has one cutoff for them and the slab. Atoms count as bonded within 1.22 times the sum of their covalent radii plus 0.1 Å, and hollows of different stacking aren't told apart. Wavenumbers are with the slab held still, so by the reduced mass the stretch of a bond to one of its atoms is too low, by up to about half where that atom is much the lighter.", "search": "The learned potential PET-MAD relaxed 56 starts, which were made by docking it at random sites. It then tried 32 changes to the lowest. Another learned potential relaxed 96 more starts. DFT relaxed 5 of the proposed structures.", "known_errors": ["Against 9 binding energies of H, O and small molecules on Ru, Rh and Ir, derived from measurements, the mean absolute error was 0.33 eV (29% of the mean size) in rev-vdW-DF2, 0.49 (43%) in r²SCAN+rVV10, 0.33 (29%) in optB88-vdW and 0.29 (25%) in RPBE. In rev-vdW-DF2, all of them were too strong. RPBE's error is mostly that of NH₃ and two alkanes, which it binds too weakly or not at all. In rev-vdW-DF2, 7 differences between them of over 0.2 eV (0.61 on average) were 25% off, and 100% had the right sign. So rev-vdW-DF2 missed our pass mark (0.2 eV and 25%, with differences under 50% off and 85% right in sign). Trends between faces are barely tested. No measured case had a halogen, a precursor or a large ligand, or was on Mo or a compound.", "A random 75 early fragments were searched again, about three times as hard and from another seed. In rev-vdW-DF2 that found a state over 0.1 eV lower (3% of a mean formation energy) in 6 of them, by at most 0.8 eV. The larger ones among them had had about 50 to 65 starts on PET-MAD, where later ones have 112."], "first_starts_that_became_something_else_on_PET-MAD": {"cyclo[C(CH3)CH2CH2]*": 1}, "formation_energy_eV": {"reaction": "4 CH4(g) → CH3C(CH2)CH2* + 4.5 H2(g)", "rev-vdW-DF2": 1.96, "r²SCAN+rVV10": 2.08, "optB88-vdW": 2.13, "RPBE": 3.75, "range": "1.79 eV, 72% of their mean size (0.17 eV without RPBE)", "signs": "agree"}, "in_rev-vdW-DF2": {"bonded": "C to 3 Ru (×2); C to 1 Ru", "bonds_to_the_slab_Å": {"C1–Ru(s)": [2.33, 2.35, 2.47], "C4–Ru(s)": [2.13], "C5–Ru(s)": [2.32, 2.35, 2.48]}, "own_bonds_Å": {"C1–H2": 1.14, "C1–C4": 1.46, "C4–C5": 1.46, "C5–H6": 1.14, "C4–C8": 1.5}, "bader_charge_e": -0.41, "bader_charges_e": {"C1": -0.27, "C4": -0.07, "C5": -0.27, "C8": 0.03}, "work_function_eV": {"clean": 5.3, "with_it": 4.4}, "d_band_centre_of_the_bonded_atoms_when_clean_eV": -1.46, "largest_move_of_a_slab_atom_Å": 0.06, "wavenumbers_cm-1": "97 106 190 203 226 267 291 425 465 505 645 664 786 934 967 984 1006 1036 1077 1218 1244 1311 1350 1355 1414 1421 2484 2491 2872 2880 2903 2968 2993", "poses_and_their_eV_above_it_on_the_structures_mesh": [["C to 3 Ru (×2); C to 1 Ru", 0.0], ["C to 3 Ru (×2); H to 1 Ru (×2); C to 1 Ru", 0.07], ["C to 1 Ru (×2); H to 1 Ru", 0.22], ["C to 1 Ru (×3); H to 1 Ru", 0.25]], "structure_Å": "C1 0.00 0.00 1.82; H2 0.00 -1.13 2.00; H3 -0.91 0.43 2.28; C4 1.24 0.67 2.18; C5 2.49 0.00 1.82; H6 2.48 -1.13 2.00; H7 3.40 0.43 2.28; C8 1.24 1.85 3.10; H9 1.24 1.51 4.15; H10 2.14 2.48 2.95; H11 0.35 2.48 2.95; Ru(s) 1.26 0.88 0.06; Ru(s) -0.14 -1.51 0.03; Ru(s) -1.48 0.84 0.03; Ru(s) 2.65 -1.51 0.02; Ru(s) 3.99 0.84 0.02"}, "run_times": ["a search for a fragment's poses with the learned potential PET-MAD (75 atoms): 168 s on 16 vCPUs (AMD EPYC).", "relaxations with a learned potential, and not DFT (75 atoms): 14 s on one shared H100.", "rev-vdW-DF2 relaxation of a slab, 6 runs (64 to 75 atoms): 29 to 131 s each on 16 vCPUs (AMD EPYC).", "rev-vdW-DF2 single point on a slab, with a search for lower electronic states, 3 runs (64 to 75 atoms): 18 to 319 s each on 16 vCPUs (AMD EPYC).", "r²SCAN+rVV10 single point on a slab, with a search for lower electronic states, 2 runs (64 to 75 atoms): 114 to 115 s each on 16 vCPUs (AMD EPYC).", "optB88-vdW single point on a slab, with a search for lower electronic states, 2 runs (64 to 75 atoms): 35 to 44 s each on 16 vCPUs (AMD EPYC).", "RPBE single point on a slab, with a search for lower electronic states, 2 runs (64 to 75 atoms): 31 to 46 s each on 16 vCPUs (AMD EPYC).", "rev-vdW-DF2 force constants of an adsorbate by finite differences in the DFT code, 2 runs (75 atoms): 366 to 551 s each on 16 vCPUs (AMD EPYC)."]}